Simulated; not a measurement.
{"formula": "Sr3BiN", "space_group": "Pm-3m", "property": "point defect", "of": {"defect": "interstitial N"}, "method": {"name": "DD-RSH-CAM supercell at one k-point, with the atoms held where r²SCAN+rVV10 left them after a search in PBEsol, and corrected for its size", "program": "VASP 6.6.1, with our DFT code for the band gap and the permittivities, our DFT code for the step to the valence-band top, and pydefect 0.10.1 for the correction", "known_error": "This sort of defect wasn't checked systematically, but donors' levels deeper than 0.1 eV were 0.4 eV from measured ones on average, and anion vacancies' 0.2 eV. Any check of this hybrid's levels against measurement, here or in the notes, used r²SCAN's step from the supercell's highest filled level to the valence-band top. None was repeated with the hybrid's own step, which is used here. That step is calculated in our DFT code, and is taken to be the same in VASP."}, "notes": ["Charges from +1 to −3 were calculated, in a supercell of 50 atoms whose images lie 11.6 Å apart. There, at one mean-value k-point, away from Γ, VASP relaxed 19 defect structures with PBEsol, and then, with r²SCAN+rVV10, the best at each charge that the defect held. A relaxation stops, often at its first step in the second functional, once it is predicted to gain under 4 meV more in the first or 8 meV in the second, and that gain is counted. One that runs out of steps may have up to 50 meV left. The size correction (after Kumagai and Oba) uses a static permittivity of 28.", "Each charge's spin was chosen at a k-point that splits degenerate levels, and in PBEsol unless another came close there, so a higher one may be the true one. Only its likeliest places were calculated, so a lower one may have been missed. Only the nearest neighbours are listed, so longer bonds may be left out.", "The remaining notes are on the crystal's structure and ground state.", "The ground state's two gaps alone don't show whether spin–orbit coupling has inverted the bands.", "Without spin–orbit coupling, the gap in r²SCAN+rVV10 of a compound of Pb, Bi or Po can be far wider than the real one, as it is in PbTe and Bi₂Te₃.", "With spin–orbit coupling a gap in r²SCAN+rVV10 is usually too narrow, unless the bands are inverted, so it needn't be nearer the real one than the gap without."], "caution": "Some of these results are doubtful; see the notes after them.", "values": {"host_band_gap_eV": 0.96, "stable_charges": [1, 0, -1], "transition_levels": [{"charges": "+1/0", "above_valence_band_eV": 0.71, "below_conduction_band_eV": 0.25}, {"charges": "0/-1", "above_valence_band_eV": 0.88, "below_conduction_band_eV": 0.08}]}, "structure": {"cell": {"a": 5.199}, "sites": [["Sr", "3c", 0, 0.5, 0.5], ["Bi", "1a", 0, 0, 0], ["N", "1b", 0.5, 0.5, 0.5]], "relaxed_in": "r²SCAN+rVV10", "starting_structure": "a calculated one from the Materials Project"}, "ground_state": {"method": "r²SCAN+rVV10", "program": "our DFT code", "energy_above_hull_meV_per_atom": 0, "magnetic_order": "none"}, "notes_on_the_results": {"notes": ["VASP then ran DD-RSH-CAM on three of the defect's structures and on the perfect cell, with the atoms held. Those are the states that were stable in r²SCAN or might become so, and the hybrid hasn't tested any other charge. The valence-band top is the perfect cell's highest level, moved by DD-RSH-CAM's own step from its k-point to the true top, and the gap of 1.0 eV is DD-RSH-CAM's by our DFT code. These values leave out spin–orbit coupling, which narrows the ground state's gap by 0.21 eV. The step from the perfect cell's highest filled level to the valence-band top is 0.42 eV, by two DD-RSH-CAM runs in our DFT code on r²SCAN+rVV10's structures: the perfect supercell at its one k-point, and the crystal's own cell on a k-mesh. Having only one k-point shifts that level, usually downwards through the exact exchange, and counting the step from it cancels that error. DD-RSH-CAM's share of exact exchange falls from 100% at short range to 11% at long range, which is the inverse of the crystal's electronic permittivity, and is half way between at 0.4 Å.", "As the Fermi level rises through the gap, the defect's charge goes from +1 to 0, then −1. (+1/0) lies 0.71 eV above the valence-band top and 0.25 eV below the conduction-band bottom. (0/−1) lies 0.88 eV above the valence-band top and 0.08 eV below the conduction-band bottom.", "Counting from the valence-band top, the study from r²SCAN+rVV10's energies, in HSE06's gap of 0.9 eV, has (+1/0) at 0.51 eV; (0/−1) at 0.70 eV. That puts (+1/0) 0.41 eV and (0/−1) 0.23 eV below HSE06's conduction-band bottom.", "At a charge of −1, it has 1 N at 1.39 Å. At a charge of 0, with one unpaired electron and 81% of the atoms' spin on two N, it has 1 N at 1.33 Å. At a charge of +1, with two unpaired electrons and 83% of the atoms' spin on two N, it has 1 N at 1.28 Å.", "At a charge of +1, DD-RSH-CAM leaves a force of 3.1 eV/Å, net of any in the perfect cell, on an atom, so that state might gain up to some tenths of an eV by relaxing.", "The charge 0 is stable by only 0.09 eV, which is within this method's error, so it may not be stable at all. The level (0/−1) lies so near the conduction-band bottom that the charge −1 may not be stable.", "The remaining notes are on the crystal's structure and ground state.", "Learned potentials relaxed some other structures of this formula and put them higher, and DFT didn't calculate them, so one may still be lower."]}, "run_times": {"this_property": ["Our DFT code, r²SCAN DFPT permittivity and Born charges with their ground state (5 atoms, 256 k-points, 2,048-point k-mesh for the density and further k-points of its own for the field's response): 40 s on 4 vCPUs (AMD EPYC).", "Our DFT code, RPA@r²SCAN dielectric matrix at one q-point with its ground state (5 atoms, 4 k-points, 1,261 empty bands, 150 eV screening cutoff): 11 s on 16 vCPUs (AMD EPYC).", "Our DFT code, DD-RSH-CAM single point (5 atoms, 108 k-points): 19 s on 16 vCPUs (AMD EPYC).", "Our DFT code, r²SCAN single point, 2 runs (5 atoms): 5 s (54 k-points) and 6 s (256 k-points) on 4 vCPUs (AMD EPYC).", "Our DFT code, r²SCAN single point with band energies, 3 runs (5 atoms): from 5 s (256 k-points, bands at 2 k-points) to 10 s (256 k-points, bands at 44 k-points) on 4 vCPUs (AMD EPYC), summing to 21 s.", "Our DFT code, HSE06 single point (5 atoms, 108 k-points): 14 s on 16 vCPUs (AMD EPYC).", "Our DFT code, r²SCAN DFPT Γ-point phonons, permittivity and Born charges with their ground state (5 atoms, 256 k-points, 2,048-point k-mesh for the density and further k-points of its own for the field's response): 26 s on 16 vCPUs (AMD EPYC).", "pydefect, finite-size charge corrections, 23 runs: 2 to 3 s each on 4 vCPUs (AMD EPYC), summing to 63 s.", "Our DFT code, DD-RSH-CAM single point of the perfect supercell for the step to the valence-band top (50 atoms, 1 k-point): 52 s on 16 vCPUs (Intel Xeon).", "Our DFT code, DD-RSH-CAM single point with band edges for the step to the valence-band top (5 atoms, 125 k-points): 13 s on 16 vCPUs (Intel Xeon).", "Its runs, timed or not, include those on the perfect crystal, and the semilocal search for the defect's structures."]}}